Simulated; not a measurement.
{"formula": "C7H9AgF4O4S2", "space_group": "P-1", "property": "orbital make-up of the electronic states", "method": {"name": "r²SCAN+rVV10, with Löwdin's projections of the states", "program": "our DFT code", "known_error": "In our tests on 61 crystals, our DFT code and VASP agreed within 0.05 eV on a centre and 1 point on a share nine times in ten, but another choice of orbitals often changes a share by 10 to 60% of itself, and typically moves a centre by 0.1 eV, or by 0.3 for an early metal's d and 0.7 for a metal's p."}, "notes": ["Our DFT code projects the states on free atoms' orbitals, made orthogonal by Löwdin's method, and our own script averages over energy, so counts and shares are approximate.", "A shell's centre is the mean energy of the middle 80% of its filled states, over all its element's atoms, and its marks are the means around their 10% and 90% points. Its count includes its share of the bonds, so a formally empty shell has one too.", "Energies are from the valence-band top, and states are counted down to −12 eV. A shell may have gaps between its marks, so its centre is a mean and needn't be a level. Weight in a distant band can pull a mark far out, and the centre too.", "The shares of the highest filled and the lowest empty state are means over any states that are degenerate with them. Those within 0.3 eV can differ, since a flatter band nearby can outweigh that state.", "The rest of the states lies in shells that aren't named, such as most elements' outer s, or in no orbital, as between the atoms. Most metals' empty p shells aren't projected on, so their neighbours' counts and shares take in part of that weight.", "The remaining notes are on the crystal's structure and ground state.", "r²SCAN+rVV10 puts Cu's and Ag's filled d levels too high, so such a compound's gap is typically 0.6 to 1.1 eV too narrow, and can close."], "caution": "Some of these results are doubtful; see the notes after them.", "structure": {"cell": {"a": 6.565, "b": 8.11, "c": 10.845, "alpha": 88.03, "beta": 83.77, "gamma": 84.88}, "sites": [["Ag", "2i", 0.1863, 0.4655, 0.0636], ["H", "2i", 0.0152, 0.1515, 0.3966], ["H", "2i", 0.0438, 0.3682, 0.3722], ["H", "2i", 0.0716, 0.6933, 0.3255], ["H", "2i", 0.0935, 0.8772, 0.0471], ["H", "2i", 0.2594, 0.2205, 0.3408], ["H", "2i", 0.2659, 0.6048, 0.7482], ["H", "2i", 0.3036, 0.8196, 0.745], ["H", "2i", 0.302, 0.981, 0.9671], ["H", "2i", 0.3376, 0.865, 0.1064], ["C", "2i", 0.0939, 0.2442, 0.3394], ["C", "2i", 0.2231, 0.2593, 0.7887], ["C", "2i", 0.2324, 0.7197, 0.7983], ["C", "2i", 0.259, 0.8726, 0.0228], ["C", "2i", 0.3439, 0.1738, 0.6731], ["C", "2i", 0.358, 0.6445, 0.3486], ["C", "2i", 0.4667, 0.2935, 0.5864], ["O", "2i", 0.0561, 0.3407, 0.7689], ["O", "2i", 0.1811, 0.7221, 0.3831], ["O", "2i", 0.303, 0.2424, 0.8862], ["O", "2i", 0.3991, 0.539, 0.2707], ["S", "2i", 0.0431, 0.2275, 0.1802], ["S", "2i", 0.3502, 0.6866, 0.9402], ["F", "2i", 0.2132, 0.104, 0.6056], ["F", "2i", 0.3338, 0.4236, 0.5565], ["F", "2i", 0.4615, 0.7849, 0.5195], ["F", "2i", 0.482, 0.0504, 0.7083]], "relaxed_in": "r²SCAN+rVV10", "starting_structure": "a measured one from the Crystallography Open Database"}, "values": {"filled_shells": {"Ag 4d": {"electrons_per_atom": 9.9, "centre_eV": -2.62, "lower_mark_eV": -4.0, "upper_mark_eV": -1.2}, "H 1s": {"electrons_per_atom": 0.6, "centre_eV": -6.42, "lower_mark_eV": -11.1, "upper_mark_eV": -3.4}, "C 2p": {"electrons_per_atom": 2.4, "centre_eV": -6.64, "lower_mark_eV": -10.7, "upper_mark_eV": -3.8}, "O 2p": {"electrons_per_atom": 4.6, "centre_eV": -4.64, "lower_mark_eV": -8.7, "upper_mark_eV": -2.0}, "S 3p": {"electrons_per_atom": 3.9, "centre_eV": -3.73, "lower_mark_eV": -7.0, "upper_mark_eV": -0.9}, "F 2p": {"electrons_per_atom": 5.2, "centre_eV": -6.98, "lower_mark_eV": -10.3, "upper_mark_eV": -5.1}}, "shares_within_0.3_eV_of_the_valence_band_top_percent": {"S 3p": 42, "Ag 4d": 36, "O 2p": 8, "H 1s": 3, "C 2p": 3, "the rest": 8}, "shares_within_0.3_eV_of_the_conduction_band_bottom_percent": {"C 2p": 42, "O 2p": 27, "S 3p": 6, "F 2p": 4, "H 1s": 1, "Ag 4d": 1, "the rest": 19}, "shares_of_the_highest_filled_state_percent": {"S 3p": 49, "Ag 4d": 36, "O 2p": 4, "H 1s": 3, "C 2p": 2, "the rest": 6}, "shares_of_the_lowest_empty_state_percent": {"C 2p": 40, "O 2p": 25, "S 3p": 7, "F 2p": 5, "H 1s": 1, "the rest": 21}}, "ground_state": {"method": "r²SCAN+rVV10", "program": "our DFT code", "energy_above_hull_meV_per_atom": 245, "magnetic_order": "none"}, "notes_on_the_results": {"notes": ["What a shell has below the lowest energy that is counted, as in the 2s bands of N, O and F, is left out, so its count can be short. That limit may run through a band here, so the marks and centres of H 1s, C 2p and F 2p may depend on it.", "The remaining notes are on the crystal's structure and ground state.", "Its volume ends 5% smaller than in the measured structure from which it began. The calculation leaves out thermal and zero-point expansion."]}, "run_times": {"this_property": ["Our DFT code, r²SCAN+rVV10 single point with density of states (54 atoms, 36 k-points, 378-point k-mesh for the density of states): 2.1 min on 16 vCPUs (AMD EPYC)."]}}